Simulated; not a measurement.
{"formula": "MgIr3", "space_group": "Imm2", "property": "orbital make-up of the electronic states", "method": {"name": "r²SCAN, with Löwdin's projections of the states", "program": "our DFT code", "known_error": "In our tests on 61 crystals, our DFT code and VASP agreed within 0.05 eV on a centre and 1 point on a share nine times in ten, but another choice of orbitals often changes a share by 10 to 60% of itself, and typically moves a centre by 0.1 eV, or by 0.3 for an early metal's d and 0.7 for a metal's p."}, "notes": ["Our DFT code projects the states on free atoms' orbitals, made orthogonal by Löwdin's method, and our own script averages over energy, so counts and shares are approximate.", "A shell's centre is the mean energy of the middle 80% of its filled states, over all its element's atoms, and its marks are the means around their 10% and 90% points. Its count includes its share of the bonds, so a formally empty shell has one too.", "Energies are from the Fermi level, and states are counted down to −12 eV. A shell may have gaps between its marks, so its centre is a mean and needn't be a level. Weight in a distant band can pull a mark far out, and the centre too.", "Densities of states are of both spins, and are converged to about 5%, except beside narrow peaks and in dips. Those at the Fermi level are averaged over about 0.1 eV, so beside a steep edge they take in its tail.", "The rest of the states lies in shells that aren't named, such as most elements' outer s, or in no orbital, as between the atoms. Most metals' empty p shells aren't projected on, so their neighbours' counts and shares take in part of that weight.", "These states are calculated without spin–orbit coupling, which would split Ir 5d."], "values": {"filled_shells": {"Ir 5d": {"electrons_per_atom": 8.0, "centre_eV": -3.46, "lower_mark_eV": -6.1, "upper_mark_eV": -1.0}}, "states_at_the_fermi_level_per_eV_per_atom": 0.43, "mean_states_per_eV_per_atom_in_ranges_from_the_fermi_level": {"−1.5 to 0 eV": 0.79, "−0.3 to 0 eV": 0.49, "0 to 0.3 eV": 0.41, "0 to 1.5 eV": 0.7}, "shares_at_the_fermi_level_percent": {"Ir 5d": 86, "the rest": 14}, "states_at_the_fermi_level_per_eV_per_atom_of_its_element": {"Ir 5d": 0.5}}, "structure": {"cell": {"a": 2.748, "b": 8.797, "c": 4.761}, "sites": [["Mg", "2a", 0, 0, 0], ["Ir", "2b", 0, 0.5, 0.0154], ["Ir", "4d", 0, 0.2444, 0.3267]], "relaxed_in": "r²SCAN", "starting_structure": "a calculated one, made by putting other elements into a structure from the Materials Project or the Crystallography Open Database and relaxing it with the learned potential PET-OMat"}, "ground_state": {"method": "r²SCAN", "program": "our DFT code", "energy_above_hull_meV_per_atom": 0, "magnetic_order": "none"}, "notes_on_the_results": {"notes": ["Within 1.5 eV of the Fermi level the density of states, per eV and atom and averaged over about 0.1 eV, is highest (1.14) at the lower end of that range. Within 1.5 eV of the Fermi level it is lowest (0.41) at +0.15 eV."]}, "run_times": {"this_property": ["Our DFT code, r²SCAN single point with density of states (4 atoms, 13×13×13 k-mesh, 25×25×25 k-mesh for the density of states): 44 s on 16 vCPUs (AMD EPYC)."]}}